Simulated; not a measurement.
{"formula": "Ag2SnTe2", "space_group": "C2/c", "property": "band gap", "method": {"name": "HSE06, without phonons or spin–orbit coupling, but for the values that name the coupling", "program": "dft", "known_error": "In our tests on 80 compounds of Cu or Ag, HSE06 missed the measured gap by 0.35 eV on average, and was usually too narrow."}, "notes": ["HSE06's band edges were sought on its k-mesh, at points where the ground state's bands lie at or near their edges, and where its own levels pointed to a narrower gap. So a place that symmetry doesn't fix is usually taken from those bands, and is only rough.", "The change that spin–orbit coupling makes to the gap is from HSE06 made self-consistent with it.", "Coordinates of k are in the reciprocal axes of the conventional cell."], "values": {"band_gap_eV": 0.59, "gap_type": "indirect", "valence_top_at": "near k = (0.16, 0, −0.56)", "conduction_bottom_at": "near k = (0.93, 0, −0.37)", "least_direct_gap_eV": 0.63, "least_direct_gap_at": "near k = (0.15, 0, 0.42)", "band_gap_with_spin_orbit_eV": 0.56, "least_direct_gap_with_spin_orbit_eV": 0.61}, "structure": {"cell": {"a": 8.998, "b": 13.296, "c": 6.329, "beta": 131.1}, "sites": [["Ag", "8f", 0.1679, 0.037, 0.0572], ["Sn", "4e", 0, 0.3907, 0.25], ["Te", "4e", 0, 0.1448, 0.25], ["Te", "4e", 0, 0.6374, 0.25]], "relaxed_in": "r²SCAN+rVV10", "starting_structure": "a calculated one from the Alexandria database"}, "ground_state": {"method": "r²SCAN+rVV10", "program": "dft", "energy_above_hull_meV_per_atom": 102, "band_gap_eV": 0.37, "band_gap_with_spin_orbit_eV": 0.36, "magnetic_order": "none"}, "notes_on_the_results": {"notes": ["The coupling changes the ground state's gap by at most a third, and on average narrows its direct gaps by under a third of the least one, so the bands are taken not to be inverted by it."]}, "run_times": {"this_property": ["HSE06 single point with band energies, 3 runs (10 atoms): from 19 s (16 k-points, bands at 8 k-points) to 32 s (48 k-points, bands at 9 k-points) on 16 vCPUs (AMD EPYC), summing to 72 s.", "HSE06 single point, 3 runs (10 atoms): from 13 s (16 k-points) to 20 s (48 k-points) on 16 vCPUs (AMD EPYC), summing to 49 s.", "HSE06+SOC single point with band energies (10 atoms, 36 k-points, bands at 3 k-points): 1.8 min on 32 vCPUs (AMD EPYC).", "Together these used 88 vCPU-minutes."]}}